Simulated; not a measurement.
{"formula": "SrCl2", "space_group": "Fm-3m", "property": "infrared spectrum", "method": {"name": "r²SCAN+rVV10, from the harmonic vibrations at Γ and the Born charges, with the response to a field in r²SCAN", "program": "dft", "known_error": "In our tests of r²SCAN on 200 measured infrared and Raman lines of 41 crystals, half of the frequencies were within 1.6% and nine in ten within 7%, soft ones worst, but no intensity was compared with a measurement."}, "notes": ["By symmetry, the optical modes are T2g, seen in Raman spectra alone; and T1u, seen in infrared spectra alone.", "Only a few kinds of bond are examined in naming a mode's motion, so it may also stretch others.", "The lines are at their harmonic, transverse frequencies. Stability away from Γ wasn't calculated. Intensities are areas, averaged over directions and for a mole of the formula as it's written. A relative one has the largest as 100, and is null where symmetry forbids the line. Only the main shares of the kinetic energy are given.", "The remaining notes are on the crystal's structure and ground state.", "A real form can lie above another if it is made at high pressure or temperature. DFT can also misrank two forms, as r²SCAN puts rutile above anatase, and hcp Co above bcc.", "The gap of a halide in r²SCAN+rVV10 is typically 25 to 35% too narrow, by our tests."], "caution": "The crystal's structure or ground state is in some doubt; see the notes after the results.", "structure": {"cell": {"a": 6.951}, "sites": [["Sr", "4a", 0, 0, 0], ["Cl", "8c", 0.25, 0.25, 0.25]], "relaxed_in": "r²SCAN+rVV10", "starting_structure": "a measured one from the Crystallography Open Database"}, "values": {"infrared_active_lines": 1, "strongest_line_cm-1": 147, "its_intensity_km_per_mol": 452, "total_intensity_km_per_mol": 452, "highest_polar_longitudinal_frequency_cm-1": 233, "lines": [{"frequency_cm-1": 147, "symmetry": "T1u", "relative_intensity": 100, "raman_active": false, "kinetic_energy": "Cl 55%, Sr 45%", "motion": "stretches Sr–Cl"}, {"frequency_cm-1": 189, "symmetry": "T2g", "relative_intensity": null, "raman_active": true, "kinetic_energy": "Cl 100%"}]}, "measured": ["Measured: zone-centre LO phonon 243 cm⁻¹ (fluorite).", "Measured: zone-centre LO phonon 223 cm⁻¹ (fluorite, single crystal, 300 K, infrared reflectivity)."], "ground_state": {"method": "r²SCAN+rVV10", "program": "dft", "energy_above_hull_meV_per_atom": 9, "magnetic_order": "none"}, "notes_on_the_results": {"notes": ["The Born charges, as means over directions and each element's atoms, are 2.46 for Sr and −1.23 for Cl. A flat surface's strongest phonon polariton, at which the permittivity is −1, lies at 213 cm⁻¹.", "The remaining notes are on the crystal's structure and ground state.", "The crystal lies 9 meV per atom above another structure of this formula, one built by analogy with a form of EuCl₂, in space group Pnma."]}, "run_times": {"this_property": ["r²SCAN+rVV10 finite-difference Γ-point phonons with their ground state (3 atoms, 5×5×5 k-mesh): 10 s on 4 vCPUs (Intel Xeon).", "r²SCAN DFPT permittivity and Born charges with their ground state (3 atoms, 5×5×5 k-mesh, further k-points of its own for the field's response): 10 s on 4 vCPUs (AMD EPYC).", "Together these used 80 vCPU-seconds."]}}